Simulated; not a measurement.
{"formula": "V2Mn2Fe2GeSi", "space_group": "P-4m2", "property": "orbital make-up of the electronic states", "method": {"name": "r²SCAN, with Löwdin's projections of the states", "program": "our DFT code", "known_error": "In our tests on 61 crystals, our DFT code and VASP agreed within 0.05 eV on a centre and 1 point on a share nine times in ten, but another choice of orbitals often changes a share by 10 to 60% of itself, and typically moves a centre by 0.1 eV, or by 0.3 for an early metal's d and 0.7 for a metal's p."}, "notes": ["Our DFT code projects the states on free atoms' orbitals, made orthogonal by Löwdin's method, and our own script averages over energy, so counts and shares are approximate.", "A shell's centre is the mean energy of the middle 80% of its filled states, over all its element's atoms, and its marks are the means around their 10% and 90% points. Its count includes its share of the bonds, so a formally empty shell has one too.", "Energies are from the Fermi level, and states are counted down to −12 eV, or −17 for V 3d, Ge 4s, Ge 4p and Si 3p. A shell may have gaps between its marks, so its centre is a mean and needn't be a level. Weight in a distant band can pull a mark far out, and the centre too.", "Densities of states are of both spins, and are converged to about 5%, except beside narrow peaks and in dips. Those at the Fermi level are averaged over about 0.1 eV, so beside a steep edge they take in its tail.", "The rest of the states lies in shells that aren't named, such as most elements' outer s, or in no orbital, as between the atoms. Most metals' empty p shells aren't projected on, so their neighbours' counts and shares take in part of that weight.", "The remaining notes are on the crystal's structure and ground state.", "r²SCAN puts the magnetic metals Cr, Fe and Co too low in energy beside many of their compounds, so one that has been made can seem unstable, most of all where that element is among its competing phases."], "caution": "The crystal's structure or ground state is in some doubt; see the notes after the results.", "values": {"filled_shells": {"V 3d": {"electrons_per_atom": 3.9, "centre_eV": -2.81, "lower_mark_eV": -5.3, "upper_mark_eV": -1.7}, "Mn 3d": {"electrons_per_atom": 6.2, "centre_eV": -1.85, "lower_mark_eV": -4.4, "upper_mark_eV": -0.6}, "Fe 3d": {"electrons_per_atom": 7.1, "centre_eV": -2.16, "lower_mark_eV": -4.3, "upper_mark_eV": -0.7}, "Ge 4s": {"electrons_per_atom": 1.3, "centre_eV": -10.54, "lower_mark_eV": -11.6, "upper_mark_eV": -6.7}, "Ge 4p": {"electrons_per_atom": 3.2, "centre_eV": -4.86, "lower_mark_eV": -6.6, "upper_mark_eV": -2.5}, "Si 3p": {"electrons_per_atom": 3.1, "centre_eV": -4.75, "lower_mark_eV": -6.5, "upper_mark_eV": -2.4}}, "states_at_the_fermi_level_per_eV_per_atom": 0.062, "mean_states_per_eV_per_atom_in_ranges_from_the_fermi_level": {"−1.5 to 0 eV": 1.0, "−0.3 to 0 eV": 0.19, "0 to 0.3 eV": 0.051, "0 to 1.5 eV": 1.05}, "shares_at_the_fermi_level_percent": {"V 3d": 37, "Fe 3d": 28, "Mn 3d": 28, "Si 3p": 1, "the rest": 5}, "states_at_the_fermi_level_per_eV_per_atom_of_its_element": {"V 3d": 0.093, "Mn 3d": 0.071, "Fe 3d": 0.071, "Ge 4s": 0.0, "Ge 4p": 0.002, "Si 3p": 0.003}}, "structure": {"cell": {"a": 3.978, "c": 5.632}, "sites": [["V", "1a", 0, 0, 0], ["V", "1c", 0.5, 0.5, 0.5], ["Mn", "2g", 0, 0.5, 0.2538], ["Fe", "2g", 0, 0.5, 0.7457], ["Ge", "1b", 0.5, 0.5, 0], ["Si", "1d", 0, 0, 0.5]], "relaxed_in": "r²SCAN", "starting_structure": "a calculated one from the Open Quantum Materials Database"}, "ground_state": {"method": "r²SCAN", "program": "our DFT code", "energy_above_hull_meV_per_atom": 52, "magnetic_order": "none"}, "notes_on_the_results": {"notes": ["Within 1.5 eV of the Fermi level the density of states, per eV and atom and averaged over about 0.1 eV, is highest (2.81) at +1.05 eV. It stays above half of that from +0.78 to +1.28 eV. Within 1.5 eV of the Fermi level it is lowest (0.045) at +0.10 eV.", "The remaining notes are on the crystal's structure and ground state.", "The ground state's bands, in r²SCAN, touch or overlap only slightly, and that functional can close a real gap."]}, "run_times": {"this_property": ["Our DFT code, r²SCAN single point with density of states (8 atoms, 567 k-points, 3,468-point k-mesh for the density of states): 22 s on 16 vCPUs (AMD EPYC)."]}}